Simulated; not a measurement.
{"formula": "YMgAu", "space_group": "P-62m", "property": "electric field gradients and quadrupole couplings", "method": {"name": "r²SCAN", "program": "dft", "known_error": "These runs use's own PAW data, which differ from the ground state's."}, "notes": ["The gradients are for atoms at rest. Vzz is the tensor's principal value of largest size. A coupling is the size of eQVzz/h, for the isotope's tabulated quadrupole moment Q (Stone, IAEA, INDC(NDS)-0833, 2021). A site's number counts its element's sites in the structure's order.", "Spin–orbit coupling is left out, which can move the gradients at and beside Au. In our tests it moved some heavy elements' by next to nothing, and Bi's in Bi₂Se₃ by over half."], "caution": "Some of these results are doubtful; see the notes after them.", "values": {"sites": {"Y": {"Vzz_1e21_V_per_m2": 2.8, "asymmetry": 0.59}, "Mg": {"Vzz_1e21_V_per_m2": -0.28, "asymmetry": 0.77, "isotope": "25Mg", "quadrupole_coupling_size_MHz": 1.34, "highest_NQR_line_MHz": 0.368}, "Au1": {"Vzz_1e21_V_per_m2": 6.69, "asymmetry": 0.0, "Vzz_axis": "along c", "isotope": "197Au", "quadrupole_coupling_size_MHz": 88.5, "highest_NQR_line_MHz": 44.2}, "Au2": {"Vzz_1e21_V_per_m2": 16.3, "asymmetry": 0.0, "Vzz_axis": "along c", "isotope": "197Au", "quadrupole_coupling_size_MHz": 216, "highest_NQR_line_MHz": 108}}}, "structure": {"cell": {"a": 7.573, "c": 4.102}, "sites": [["Y", "3f", 0.4113, 0, 0], ["Mg", "3g", 0.7546, 0, 0.5], ["Au", "1a", 0, 0, 0], ["Au", "2d", "1/3", "2/3", 0.5]], "relaxed_in": "r²SCAN", "starting_structure": "a calculated one from the Materials Project"}, "ground_state": {"method": "r²SCAN", "program": "dft", "energy_above_hull_meV_per_atom": 0, "magnetic_order": "none"}, "notes_on_the_results": {"notes": ["At Au1, a coarser mesh of k-points changes the gradient by 16%.", "By Löwdin's projections in the DFT code, Au1's d orbitals hold 9.73 electrons, and dxy + dx²−y² − (dxz + dyz)/2 − dz² is −0.04, with z along the axis of Vzz; Au2's d orbitals hold 9.62 electrons, and dxy + dx²−y² − (dxz + dyz)/2 − dz² is +0.02, with z along the axis of Vzz. These counts move charge from anions to cations, so they compare only between sites with like neighbours, and to about 0.03 electron. A positive imbalance makes Vzz more positive, but uneven p orbitals, which aren't counted, often outweigh it.", "The gradient at Au1 and Au2 is less sure than the known error says. Those of linear gold(I) were 11 to 38% too small, and those of square-planar gold(III) up to 1.9 mm/s off, most of all where the measured one is near zero.", "At Y and Mg, a coarser mesh of k-points may change the gradient by up to a quarter, or by 0.04 × 10²¹ V/m² where it is small."]}, "run_times": {"this_property": ["r²SCAN single point with electric field gradients (9 atoms, 2,420 k-points): 2.4 min on 4 vCPUs (Intel Xeon).", "r²SCAN single point with electric field gradients on a coarser k-mesh as a check (9 atoms, 1,296 k-points): 43 s on 4 vCPUs (Intel Xeon).", "r²SCAN single point (9 atoms, 588 k-points): 35 s on 4 vCPUs (AMD EPYC).", "Together these used 15 vCPU-minutes."]}}